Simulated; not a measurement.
{"formula": "Pb5Ti5O14", "space_group": "P1", "property": "orbital make-up of the electronic states", "method": {"name": "r²SCAN+U (U = 1.4 eV on Ti), with Löwdin's projections of the states", "program": "our DFT code", "known_error": "In our tests on eleven compounds of Cr to Ni, VASP's U, which acts on other orbitals than our DFT code's, gave the d states 1 to 9 points more of the valence edge, in one made the lowest empty state another band's, and moved the d states' centre up by up to 0.4 eV and the anion's p down by up to 0.6 in the five where those were compared, while another choice of orbitals often changes a share by 10 to 60% of itself."}, "notes": ["Our DFT code projects the states on free atoms' orbitals, made orthogonal by Löwdin's method, and our own script averages over energy, so counts and shares are approximate.", "A shell's centre is the mean energy of the middle 80% of its filled states, over all its element's atoms, and its marks are the means around their 10% and 90% points. Its count includes its share of the bonds, so a formally empty shell has one too.", "What a shell has below the lowest energy that is counted, as in the 2s bands of N, O and F, is left out, so its count can be short.", "Energies are from the valence-band top, and states are counted down to −12 eV, or −17 for Pb 6s. A shell may have gaps between its marks, so its centre is a mean and needn't be a level. Weight in a distant band can pull a mark far out, and the centre too.", "The U lowers the filled states of the shell that it acts on and raises the empty ones, so these figures depend on its size.", "The shares of the highest filled and the lowest empty state are means over any states that are degenerate with them. Those within 0.3 eV can differ, since a flatter band nearby can outweigh that state.", "The rest of the states lies in shells that aren't named, such as most elements' outer s, or in no orbital, as between the atoms. Most metals' empty p shells aren't projected on, so their neighbours' counts and shares take in part of that weight.", "These states are calculated without spin–orbit coupling, which would split Pb 6p.", "The remaining notes are on the crystal's structure and ground state.", "In our tests on oxides, the gap in r²SCAN with a U missed measured ones by 0.5 eV on average, and was about as often too wide as too narrow."], "values": {"filled_shells": {"Pb 6s": {"electrons_per_atom": 1.8, "centre_eV": -7.34, "lower_mark_eV": -9.2, "upper_mark_eV": -2.7}, "Pb 6p": {"electrons_per_atom": 1.0, "centre_eV": -4.55, "lower_mark_eV": -6.5, "upper_mark_eV": -0.4}, "Ti 3d": {"electrons_per_atom": 2.0, "centre_eV": -5.06, "lower_mark_eV": -6.8, "upper_mark_eV": -2.6}, "O 2p": {"electrons_per_atom": 4.9, "centre_eV": -4.56, "lower_mark_eV": -6.5, "upper_mark_eV": -3.0}}, "shares_within_0.3_eV_of_the_valence_band_top_percent": {"Pb 6p": 43, "Ti 3d": 27, "O 2p": 17, "Pb 6s": 4, "the rest": 9}, "shares_within_0.3_eV_of_the_conduction_band_bottom_percent": {"Ti 3d": 92, "O 2p": 4, "Pb 6p": 3, "the rest": 2}, "shares_of_the_highest_filled_state_percent": {"Pb 6p": 42, "Ti 3d": 31, "O 2p": 15, "Pb 6s": 4, "the rest": 8}, "shares_of_the_lowest_empty_state_percent": {"Ti 3d": 98, "O 2p": 1}}, "structure": {"cell": {"a": 5.984, "b": 7.084, "c": 8.531, "alpha": 77.28, "beta": 72.55, "gamma": 82.97}, "sites": [["Pb", "1a", 0, 0, 0], ["Pb", "1a", 0.1809, 0.8261, 0.6362], ["Pb", "1a", 0.4118, 0.6263, 0.2192], ["Pb", "1a", 0.6119, 0.4287, 0.8151], ["Pb", "1a", 0.8041, 0.2217, 0.4086], ["Ti", "1a", 0.0508, 0.523, 0.0136], ["Ti", "1a", 0.227, 0.3495, 0.6018], ["Ti", "1a", 0.4349, 0.1352, 0.2091], ["Ti", "1a", 0.617, 0.9587, 0.7981], ["Ti", "1a", 0.8342, 0.7418, 0.4049], ["O", "1a", -0.0099, 0.2012, 0.6758], ["O", "1a", -0.0027, 0.682, 0.1818], ["O", "1a", 0.0919, 0.5851, 0.4852], ["O", "1a", 0.1906, 0.4904, 0.7849], ["O", "1a", 0.2019, 0.9861, 0.2852], ["O", "1a", 0.3009, 0.3759, 0.0864], ["O", "1a", 0.3985, 0.2872, 0.383], ["O", "1a", 0.42, 0.7749, 0.8882], ["O", "1a", 0.4811, 0.1855, 0.6855], ["O", "1a", 0.6007, 0.0796, 0.9834], ["O", "1a", 0.6085, 0.5835, 0.4812], ["O", "1a", 0.6922, 0.9775, 0.2859], ["O", "1a", 0.7958, 0.8845, 0.5874], ["O", "1a", 0.7959, 0.3962, 0.0804]], "relaxed_in": "r²SCAN+U (U = 1.4 eV on Ti)", "starting_structure": "a calculated one from the Alexandria database"}, "ground_state": {"method": "r²SCAN+U", "program": "our DFT code", "energy_above_hull_meV_per_atom": 108, "magnetic_order": "none"}, "run_times": {"this_property": ["Our DFT code, r²SCAN+U single point with density of states (24 atoms, 100 k-points, 560-point k-mesh for the density of states): 3.6 min on 16 vCPUs (AMD EPYC)."]}}